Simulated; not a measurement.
{"formula": "Ta5Nb4V", "space_group": "P4/mmm", "property": "relaxed structure and formation energy", "method": {"name": "r²SCAN", "program": "dft", "known_error": "On magnetic metals in our tests, it missed measured formation enthalpies by 0.08 eV per atom and volumes by 2% on average. Its competing phases and elements may have used any of our builds. Put on one zero, their energies agreed within 0.13 meV per atom in nine of ten, but about one magnetic run in fifty ended in another state."}, "notes": ["A learned potential took the relaxation's first steps, and DFT finished it. No distortion of lower symmetry was looked for, except any that an order of spins or orbitals brings, so the crystal may be unstable against one.", "The values with spin–orbit coupling rest on a further run, with no atom moved and the spins started along c. All the others leave it out.", "The hull is built from a list of measured and predicted phases of these elements, in the same method. Most of those were relaxed by a learned potential and then loosely by DFT, which in a few left the potential's cell as it was.", "In our tests the cohesive energies of 22 transition metals missed by 0.4 eV per atom on average, and a compound carries its elements' errors in proportion.", "The states at the Fermi level are averaged over about 0.1 eV.", "A label such as Ta1 counts that element's sites, in the structure's order.", "The formation energy is relative to bcc Ta, bcc Nb and bcc V.", "Our list of phases has no other structure of this formula, so none was compared.", "r²SCAN can give a metal moments that are too large, or that the real one lacks, and can choose the wrong order."], "values": {"formation_energy_eV_per_atom": 0.007, "energy_above_hull_meV_per_atom": 32, "cohesive_energy_eV_per_atom": 7.01, "band_gap_eV": 0.0, "states_at_fermi_level_per_eV_per_atom": 1.22, "unenhanced_sommerfeld_coefficient_mJ_per_K2_per_mol_of_atoms": 2.87, "density_g_per_cm3": 12.46, "volume_Å3_per_atom": 17.69, "magnetic_order": "antiferromagnetic", "kind_of_order_is_decided_in_this_method": true, "net_moment_μB_per_formula_unit": 0.0, "formation_energy_with_spin_orbit_eV_per_atom": 0.005, "band_gap_with_spin_orbit_eV": 0.0, "states_at_fermi_level_with_spin_orbit_per_eV_per_atom": 1.24, "dimensions_of_bonding": 3, "is_polar": false, "nearest_neighbours_Å": {"Ta–V": 2.79, "Ta–Nb": 2.85}, "neighbours": {"Ta1": "8 Nb at 2.86 Å and 6 Ta (4 at 3.29 and 2 at 3.33 Å)", "Ta2": "8 Nb (4 at 2.85 and 4 at 2.86 Å) and 6 Ta (4 at 3.29, 1 at 3.30 and 1 at 3.33 Å)", "Ta3": "4 V at 2.79 Å, 4 Nb at 2.85 Å and 6 Ta (1 at 3.08, 4 at 3.29 and 1 at 3.30 Å)", "Nb1": "8 Ta at 2.86 Å and 6 Nb (4 at 3.29, 1 at 3.31 and 1 at 3.32 Å)", "Nb2": "8 Ta at 2.85 Å, 1 V at 3.19 Å and 5 Nb (4 at 3.29 and 1 at 3.31 Å)", "V": "8 Ta at 2.79 Å, 2 Nb at 3.19 Å and 4 V at 3.29 Å"}, "lowest_mixture_of_other_formulas": [{"formula": "Ta2Nb3", "space_group": "C2/m", "share_of_atoms": 0.667, "formation_energy_eV_per_atom": -0.005, "structure_is_by_analogy": true}, {"formula": "Ta", "space_group": "P-42_1m", "share_of_atoms": 0.183, "formation_energy_eV_per_atom": -0.01, "lies_below_the_elements_reference": true, "structure_is_from": "the Materials Project"}, {"formula": "TaV2", "space_group": "P6_3/mmc", "share_of_atoms": 0.15, "formation_energy_eV_per_atom": -0.136, "structure_is_by_analogy": true}], "energy_above_that_mixture_meV_per_atom": 32}, "structure": {"cell": {"a": 3.292, "c": 16.325}, "sites": [["Ta", "1a", 0, 0, 0], ["Ta", "2g", 0, 0, 0.2039], ["Ta", "2g", 0, 0, 0.4058], ["Nb", "2h", 0.5, 0.5, 0.1017], ["Nb", "2h", 0.5, 0.5, 0.3047], ["V", "1d", 0.5, 0.5, 0.5]], "relaxed_in": "r²SCAN", "before_relaxation": {"source": "a calculated one from the Alexandria database", "space_group": "P4/mmm", "cell": {"a": 3.291, "c": 16.445}, "sites": [["Ta", "1a", 0, 0, 0], ["Ta", "2g", 0, 0, 0.2042], ["Ta", "2g", 0, 0, 0.4076], ["Nb", "2h", 0.5, 0.5, 0.102], ["Nb", "2h", 0.5, 0.5, 0.3057], ["V", "1d", 0.5, 0.5, 0.5]]}}, "notes_on_the_results": {"notes": ["The TaV₂ in the mixture lies 15 meV per atom below a measured form, which is in space group Fd-3m (COD 1527465)."]}, "run_times": {"relaxation_and_ground_state": ["The learned potential PET-OMat, first guess at the structure, which DFT may not use (10 atoms): 9 s on 4 vCPUs (AMD EPYC).", "r²SCAN single point, 4 runs (10 atoms): from 11 s (256 k-points, light settings) to 58 s (484 k-points, spin-polarised) on 4 vCPUs (AMD EPYC), summing to 1.9 min.", "r²SCAN single point, 7 runs (spin-polarised): from 12 s (20 atoms, 128 k-points, light settings) to 81 s (40 atoms, 64 k-points, light settings) on 16 vCPUs (AMD EPYC), summing to 3.1 min.", "r²SCAN relaxation, 2 runs (spin-polarised, 4 steps): 10 s (10 atoms, 256 k-points) and 46 s (20 atoms, 128 k-points) on 16 vCPUs (AMD EPYC).", "r²SCAN single point with band energies (20 atoms, 256 k-points, bands at 91 k-points, spin-polarised): 76 s on 16 vCPUs (AMD EPYC).", "r²SCAN single point with density of states (20 atoms, 49 k-points, 392-point k-mesh for the density of states, spin-polarised): 26 s on 16 vCPUs (AMD EPYC).", "r²SCAN+SOC single point with density of states (20 atoms, 49 k-points, 392-point k-mesh for the density of states): 67 s on 16 vCPUs (AMD EPYC).", "Together these used 2.0 vCPU-hours."]}}